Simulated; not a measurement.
{"formula": "Hf4PtGa", "space_group": "P4/mcc", "property": "orbital make-up of the electronic states", "method": {"name": "r²SCAN, with Löwdin's projections of the states", "program": "our DFT code", "known_error": "In our tests on 61 crystals, our DFT code and VASP agreed within 0.05 eV on a centre and 1 point on a share nine times in ten, but another choice of orbitals often changes a share by 10 to 60% of itself, and typically moves a centre by 0.1 eV, or by 0.3 for an early metal's d and 0.7 for a metal's p."}, "notes": ["Our DFT code projects the states on free atoms' orbitals, made orthogonal by Löwdin's method, and our own script averages over energy, so counts and shares are approximate.", "A shell's centre is the mean energy of the middle 80% of its filled states, over all its element's atoms, and its marks are the means around their 10% and 90% points. Its count includes its share of the bonds, so a formally empty shell has one too.", "Energies are from the Fermi level, and states are counted down to −12 eV, or −17 for Hf 5d, Ga 4s and Ga 4p. A shell may have gaps between its marks, so its centre is a mean and needn't be a level. Weight in a distant band can pull a mark far out, and the centre too.", "Densities of states are of both spins, and are converged to about 5%, except beside narrow peaks and in dips. Those at the Fermi level are averaged over about 0.1 eV, so beside a steep edge they take in its tail.", "The rest of the states lies in shells that aren't named, such as most elements' outer s, or in no orbital, as between the atoms. Most metals' empty p shells aren't projected on, so their neighbours' counts and shares take in part of that weight.", "These states are calculated without spin–orbit coupling, which would split Hf 5d and Pt 5d."], "caution": "The crystal's structure or ground state is in some doubt; see the notes after the results.", "structure": {"cell": {"a": 6.632, "c": 5.377}, "sites": [["Hf", "8m", 0.1564, 0.3405, 0], ["Pt", "2a", 0, 0, 0.25], ["Ga", "2c", 0.5, 0.5, 0.25]], "relaxed_in": "r²SCAN", "starting_structure": "a calculated one from the Alexandria database"}, "values": {"filled_shells": {"Hf 5d": {"electrons_per_atom": 3.0, "centre_eV": -1.6, "lower_mark_eV": -5.0, "upper_mark_eV": -0.2}, "Pt 5d": {"electrons_per_atom": 8.8, "centre_eV": -4.41, "lower_mark_eV": -5.7, "upper_mark_eV": -2.5}, "Ga 4s": {"electrons_per_atom": 1.0, "centre_eV": -6.69, "lower_mark_eV": -8.8, "upper_mark_eV": -2.9}, "Ga 4p": {"electrons_per_atom": 2.5, "centre_eV": -2.51, "lower_mark_eV": -6.3, "upper_mark_eV": -0.5}}, "states_at_the_fermi_level_per_eV_per_atom": 1.01, "mean_states_per_eV_per_atom_in_ranges_from_the_fermi_level": {"−1.5 to 0 eV": 1.04, "−0.3 to 0 eV": 1.27, "0 to 0.3 eV": 0.83, "0 to 1.5 eV": 0.63}, "shares_at_the_fermi_level_percent": {"Hf 5d": 80, "Ga 4p": 6, "Pt 5d": 3, "the rest": 11}, "states_at_the_fermi_level_per_eV_per_atom_of_its_element": {"Hf 5d": 1.21, "Pt 5d": 0.19, "Ga 4s": 0.029, "Ga 4p": 0.37}}, "ground_state": {"method": "r²SCAN", "program": "our DFT code", "energy_above_hull_meV_per_atom": 33, "magnetic_order": "ferromagnetic", "kind_of_order_is_decided_in_this_method": false}, "notes_on_the_results": {"notes": ["Within 1.5 eV of the Fermi level the density of states, per eV and atom and averaged over about 0.1 eV, is highest (1.43) at −0.30 eV. It stays above half of that from −1.23 to +0.28 eV. Within 1.5 eV of the Fermi level it is lowest (0.41) at +0.85 eV.", "The remaining notes are on the crystal's structure and ground state.", "DFT often gives a metal weak moments that the real one lacks, so this one's may not be real.", "The moments vanish in a run with spin–orbit coupling, so the magnetic order that is given may exist only without it."]}, "run_times": {"this_property": ["Our DFT code, r²SCAN single point with density of states (12 atoms, 252 k-points, 1,200-point k-mesh for the density of states, spin-polarised): 82 s on 16 vCPUs (AMD EPYC)."]}}